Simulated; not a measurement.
{"series": "Guests in place of Si at 0.0 and 4.2 Å in MnP-type RhSi(011)", "what_changes": "the guest", "about": "These values are gathered from the members' own records, and the series may have further members that aren't given here. A pair of members is compared in the methods that have both. The methods disagree on it if two put it in opposite orders, each by more than any stated margin, and it's otherwise too close to tell if one is within that margin. Signs are counted likewise. A percentage is null where the mean size is within the margin. Agreement between methods doesn't show that they're right.", "quantities": [{"quantity": "the formation energy at the inner site, in eV", "methods_and_checks": ["Plane-wave PAW DFT in VASP 6.6.1, with its usual datasets at 450 eV. rev-vdW-DF2 made the structures, from the proposals of the learned potential PET-MAD. RPBE, BEEF-vdW and r²SCAN+rVV10 are single points on those, with all lengths scaled to each one's own lattice. The face is an ideal one, in a small cell with no other defect, and energies are electronic unless they say otherwise. The outer site is that element's outermost, and the inner one the deepest that was calculated on the same sublattice, each with its depth under the face's outermost atoms. B, C, N, O, P, S, the halogens, Ga, As, In and Sb are counted from their hydrides less H2, H from H2, Mn from its free atom, and the rest from their solids. Our check against measurements, mostly quoted ones, had only lone atoms in pure metals, with no halogen and only two on a lattice site. It added the interstitials' zero-point energies. For the deepest H's energy against the enthalpy of solution in the bulk, in 14 cases (H), rev-vdW-DF2 was off by a mean 0.11 eV (24% of their mean size), and by 21% in the changes between them, which met our mark. The first figure is 42% in RPBE, 52% in BEEF-vdW and 23% in r²SCAN+rVV10. For the face's state against the deepest, beside the enthalpy of segregation, in 15 cases (C, S, Si and H), rev-vdW-DF2 was off by a mean 0.29 eV (23% of their mean size), and by 56% in the changes between them, which missed our mark. The first figure is 25% in RPBE, 25% in BEEF-vdW and 30% in r²SCAN+rVV10. Those on a lattice site were off by 0.70 eV (50%) and 0.75 eV (79%), against measurements that we had marked beforehand as weak."], "members": [{"member": "H", "note": "At 0.0 Å the guest lies 1.0 Å off the site, at the side of the vacancy, whose own cost these energies include. At 4.2 Å the guest lies 1.0 Å off the site, at the side of the vacancy, whose own cost these energies include.", "rev-vdW-DF2": 2.58, "RPBE": 2.56, "BEEF-vdW": 2.56, "r²SCAN+rVV10": 2.62}, {"member": "B"}, {"member": "C", "rev-vdW-DF2": 4.89, "RPBE": 5.31, "BEEF-vdW": 5.05, "r²SCAN+rVV10": 5.28}, {"member": "N", "note": "At 0.0 Å the guest lies 1.0 Å off the site, beside or over the vacancy, rather than in it. At 4.2 Å the guest lies 0.9 Å off the site, beside or over the vacancy, rather than in it. The state at 0.0 Å isn't the lowest that was found. A structure with the guest over 2.4 Å from the site lies 0.47 eV lower, in rev-vdW-DF2 on the structures' mesh, and such structures weren't sought for themselves. The state at 2.6 Å has a whole plane of the film shifted sideways by 0.3 Å, so its energy may depend on the slab's size.", "rev-vdW-DF2": 4.64, "RPBE": 4.92, "BEEF-vdW": 4.54, "r²SCAN+rVV10": 4.81}, {"member": "O", "note": "At 0.0 Å the guest lies 0.9 Å off the site, beside or over the vacancy, rather than in it. At 4.2 Å the guest lies 1.0 Å off the site, beside or over the vacancy, rather than in it.", "rev-vdW-DF2": 3.87, "RPBE": 4.1, "BEEF-vdW": 3.72, "r²SCAN+rVV10": 3.94}, {"member": "Mg", "rev-vdW-DF2": 1.49, "RPBE": 1.52, "BEEF-vdW": 1.43, "r²SCAN+rVV10": 1.63}, {"member": "Al"}, {"member": "P", "BEEF-vdW": 0.02, "r²SCAN+rVV10": -0.03}, {"member": "S", "note": "The state at 4.2 Å may be a magnet, as its test with spin gave no usable energy.", "rev-vdW-DF2": 1.05, "RPBE": 1.69, "BEEF-vdW": 1.32, "r²SCAN+rVV10": 1.24}, {"member": "Cl", "note": "At 0.0 Å the guest lies 1.7 Å off the site, beside or over the vacancy, rather than in it. The state at 0.0 Å isn't the lowest that was found. A structure with the guest over 2.4 Å from the site lies 0.07 eV lower, in rev-vdW-DF2 on the structures' mesh, and such structures weren't sought for themselves. The state at 1.4 Å isn't the lowest that was found. A structure with the guest over 2.4 Å from the site lies 1.28 eV lower, in rev-vdW-DF2 on the structures' mesh, and such structures weren't sought for themselves.", "rev-vdW-DF2": 3.34, "RPBE": 3.97, "BEEF-vdW": 3.57, "r²SCAN+rVV10": 3.56}, {"member": "Sc"}, {"member": "Ti", "RPBE": 1.09, "r²SCAN+rVV10": 1.13}, {"member": "Ni", "rev-vdW-DF2": 2.67, "RPBE": 2.59, "BEEF-vdW": 2.51, "r²SCAN+rVV10": 2.88}, {"member": "Cu", "rev-vdW-DF2": 2.44, "RPBE": 2.4, "BEEF-vdW": 2.32, "r²SCAN+rVV10": 2.58}, {"member": "Zn", "rev-vdW-DF2": 1.5, "RPBE": 1.51, "BEEF-vdW": 1.43, "r²SCAN+rVV10": 1.55}, {"member": "Ga"}, {"member": "Ge"}, {"member": "As", "rev-vdW-DF2": -0.1, "RPBE": 0.4, "BEEF-vdW": 0.04, "r²SCAN+rVV10": 0.08}, {"member": "Br", "note": "The state at 1.4 Å isn't the lowest that was found. A structure with the guest over 2.4 Å from the site lies 1.35 eV lower, in rev-vdW-DF2 on the structures' mesh, and such structures weren't sought for themselves. The state at 4.2 Å has a whole plane of the film shifted sideways by 0.3 Å, so its energy may depend on the slab's size.", "rev-vdW-DF2": 3.13, "RPBE": 3.8, "BEEF-vdW": 3.43, "r²SCAN+rVV10": 3.44}, {"member": "Zr", "note": "The state at 1.4 Å has a whole plane of the film shifted sideways by 0.3 Å, so its energy may depend on the slab's size. The state at 4.2 Å has a whole plane of the film shifted sideways by 0.5 Å, so its energy may depend on the slab's size.", "rev-vdW-DF2": 1.26, "RPBE": 1.33, "BEEF-vdW": 1.4, "r²SCAN+rVV10": 1.43}, {"member": "Nb", "note": "The state at 1.4 Å has a whole plane of the film shifted sideways by 0.3 Å, so its energy may depend on the slab's size. The state at 4.2 Å has a whole plane of the film shifted sideways by 0.5 Å, so its energy may depend on the slab's size.", "rev-vdW-DF2": 2.15, "RPBE": 2.14, "BEEF-vdW": 2.28, "r²SCAN+rVV10": 2.3}, {"member": "Mo", "note": "The state at 0.0 Å is 0.07 eV lower with spin in rev-vdW-DF2, with a moment of 1.2 μB. Every method's energy includes that gain, and the structure wasn't relaxed with it. The state at 1.4 Å has a whole plane of the film shifted sideways by 0.3 Å, so its energy may depend on the slab's size. The state at 4.2 Å has a whole plane of the film shifted sideways by 0.4 Å, so its energy may depend on the slab's size.", "rev-vdW-DF2": 3.3, "RPBE": 3.25, "BEEF-vdW": 3.4, "r²SCAN+rVV10": 3.55}, {"member": "Ru", "rev-vdW-DF2": 3.96, "RPBE": 3.82, "BEEF-vdW": 3.81, "r²SCAN+rVV10": 4.17}, {"member": "Rh", "rev-vdW-DF2": 3.35, "RPBE": 3.21, "BEEF-vdW": 3.16, "r²SCAN+rVV10": 3.55}, {"member": "Pd", "rev-vdW-DF2": 3.01, "RPBE": 2.94, "BEEF-vdW": 2.91, "r²SCAN+rVV10": 3.22}, {"member": "Ag", "rev-vdW-DF2": 3.42, "RPBE": 3.43, "BEEF-vdW": 3.42, "r²SCAN+rVV10": 3.67}, {"member": "In", "rev-vdW-DF2": -0.05, "BEEF-vdW": 0.09, "r²SCAN+rVV10": 0.06}, {"member": "Sn", "rev-vdW-DF2": 1.53, "RPBE": 1.64, "BEEF-vdW": 1.62, "r²SCAN+rVV10": 1.66}, {"member": "Sb", "BEEF-vdW": 0.06, "r²SCAN+rVV10": 0.04}, {"member": "I", "note": "At 0.0 Å the guest lies 0.8 Å off the site, beside or over the vacancy, rather than in it. The state at 1.4 Å isn't the lowest that was found. A structure with the guest over 2.4 Å from the site lies 1.63 eV lower, in rev-vdW-DF2 on the structures' mesh, and such structures weren't sought for themselves. The state at 4.2 Å has a whole plane of the film shifted sideways by 0.4 Å, so its energy may depend on the slab's size.", "rev-vdW-DF2": 2.78, "RPBE": 3.49, "BEEF-vdW": 3.13, "r²SCAN+rVV10": 3.14}, {"member": "Hf", "note": "The state at 1.4 Å has a whole plane of the film shifted sideways by 0.3 Å, so its energy may depend on the slab's size. The state at 4.2 Å has a whole plane of the film shifted sideways by 0.5 Å, so its energy may depend on the slab's size.", "RPBE": 1.15, "BEEF-vdW": 1.22, "r²SCAN+rVV10": 1.23}, {"member": "W", "note": "The state at 0.0 Å is 0.02 eV lower with spin in rev-vdW-DF2, with a moment of 0.6 μB. Every method's energy includes that gain, and the structure wasn't relaxed with it. The state at 1.4 Å has a whole plane of the film shifted sideways by 0.3 Å, so its energy may depend on the slab's size. The state at 2.6 Å has a whole plane of the film shifted sideways by 0.3 Å, so its energy may depend on the slab's size. The state at 4.2 Å has a whole plane of the film shifted sideways by 0.4 Å, so its energy may depend on the slab's size.", "rev-vdW-DF2": 3.33, "RPBE": 3.3, "BEEF-vdW": 3.48, "r²SCAN+rVV10": 3.63}, {"member": "Ir", "rev-vdW-DF2": 3.72, "RPBE": 3.59, "BEEF-vdW": 3.55, "r²SCAN+rVV10": 3.96}, {"member": "Pt", "rev-vdW-DF2": 3.02, "RPBE": 2.91, "BEEF-vdW": 2.89, "r²SCAN+rVV10": 3.22}]}, {"quantity": "the energy at the outer site over that at the inner, in eV", "methods_and_checks": ["Plane-wave PAW DFT in VASP 6.6.1, with its usual datasets at 450 eV. rev-vdW-DF2 made the structures, from the proposals of the learned potential PET-MAD. RPBE, BEEF-vdW and r²SCAN+rVV10 are single points on those, with all lengths scaled to each one's own lattice. The face is an ideal one, in a small cell with no other defect, and energies are electronic unless they say otherwise. The outer site is that element's outermost, and the inner one the deepest that was calculated on the same sublattice, each with its depth under the face's outermost atoms. B, C, N, O, P, S, the halogens, Ga, As, In and Sb are counted from their hydrides less H2, H from H2, Mn from its free atom, and the rest from their solids. Our check against measurements, mostly quoted ones, had only lone atoms in pure metals, with no halogen and only two on a lattice site. It added the interstitials' zero-point energies. For the deepest H's energy against the enthalpy of solution in the bulk, in 14 cases (H), rev-vdW-DF2 was off by a mean 0.11 eV (24% of their mean size), and by 21% in the changes between them, which met our mark. The first figure is 42% in RPBE, 52% in BEEF-vdW and 23% in r²SCAN+rVV10. For the face's state against the deepest, beside the enthalpy of segregation, in 15 cases (C, S, Si and H), rev-vdW-DF2 was off by a mean 0.29 eV (23% of their mean size), and by 56% in the changes between them, which missed our mark. The first figure is 25% in RPBE, 25% in BEEF-vdW and 30% in r²SCAN+rVV10. Those on a lattice site were off by 0.70 eV (50%) and 0.75 eV (79%), against measurements that we had marked beforehand as weak."], "members": [{"member": "H", "note": "At 0.0 Å the guest lies 1.0 Å off the site, at the side of the vacancy, whose own cost these energies include. At 4.2 Å the guest lies 1.0 Å off the site, at the side of the vacancy, whose own cost these energies include.", "RPBE": -0.96, "BEEF-vdW": -1.0, "r²SCAN+rVV10": -1.01}, {"member": "B", "rev-vdW-DF2": -0.53, "BEEF-vdW": -0.61, "r²SCAN+rVV10": -0.61}, {"member": "C", "rev-vdW-DF2": -0.84, "RPBE": -0.95, "BEEF-vdW": -0.9, "r²SCAN+rVV10": -0.81}, {"member": "N", "note": "At 0.0 Å the guest lies 1.0 Å off the site, beside or over the vacancy, rather than in it. At 4.2 Å the guest lies 0.9 Å off the site, beside or over the vacancy, rather than in it. The state at 0.0 Å isn't the lowest that was found. A structure with the guest over 2.4 Å from the site lies 0.47 eV lower, in rev-vdW-DF2 on the structures' mesh, and such structures weren't sought for themselves. The state at 2.6 Å has a whole plane of the film shifted sideways by 0.3 Å, so its energy may depend on the slab's size.", "rev-vdW-DF2": -1.0, "RPBE": -1.04, "BEEF-vdW": -0.97, "r²SCAN+rVV10": -0.89}, {"member": "O", "note": "At 0.0 Å the guest lies 0.9 Å off the site, beside or over the vacancy, rather than in it. At 4.2 Å the guest lies 1.0 Å off the site, beside or over the vacancy, rather than in it.", "rev-vdW-DF2": -1.6, "RPBE": -1.62, "BEEF-vdW": -1.61, "r²SCAN+rVV10": -1.62}, {"member": "Mg", "rev-vdW-DF2": -1.19, "RPBE": -1.03, "BEEF-vdW": -1.09, "r²SCAN+rVV10": -1.23}, {"member": "Al", "RPBE": -0.13, "BEEF-vdW": -0.15}, {"member": "P", "rev-vdW-DF2": -0.2, "RPBE": -0.27, "BEEF-vdW": -0.26}, {"member": "S", "note": "The state at 4.2 Å may be a magnet, as its test with spin gave no usable energy.", "rev-vdW-DF2": -1.32, "RPBE": -1.42, "BEEF-vdW": -1.43, "r²SCAN+rVV10": -1.43}, {"member": "Cl", "note": "At 0.0 Å the guest lies 1.7 Å off the site, beside or over the vacancy, rather than in it. The state at 0.0 Å isn't the lowest that was found. A structure with the guest over 2.4 Å from the site lies 0.07 eV lower, in rev-vdW-DF2 on the structures' mesh, and such structures weren't sought for themselves. The state at 1.4 Å isn't the lowest that was found. A structure with the guest over 2.4 Å from the site lies 1.28 eV lower, in rev-vdW-DF2 on the structures' mesh, and such structures weren't sought for themselves.", "rev-vdW-DF2": -2.41, "RPBE": -2.68, "BEEF-vdW": -2.67, "r²SCAN+rVV10": -2.62}, {"member": "Sc", "rev-vdW-DF2": -1.32, "RPBE": -1.27, "BEEF-vdW": -1.3, "r²SCAN+rVV10": -1.5}, {"member": "Ti", "rev-vdW-DF2": -0.37, "BEEF-vdW": -0.37, "r²SCAN+rVV10": -0.45}, {"member": "Ni", "rev-vdW-DF2": -0.42, "RPBE": -0.47, "BEEF-vdW": -0.49, "r²SCAN+rVV10": -0.38}, {"member": "Cu", "RPBE": -0.69, "BEEF-vdW": -0.72, "r²SCAN+rVV10": -0.58}, {"member": "Zn", "rev-vdW-DF2": -0.75, "RPBE": -0.77, "BEEF-vdW": -0.81, "r²SCAN+rVV10": -0.69}, {"member": "Ga", "rev-vdW-DF2": -0.58, "RPBE": -0.59, "r²SCAN+rVV10": -0.53}, {"member": "Ge", "rev-vdW-DF2": -0.47, "RPBE": -0.47, "BEEF-vdW": -0.53}, {"member": "As", "rev-vdW-DF2": -0.73, "RPBE": -0.77, "BEEF-vdW": -0.81, "r²SCAN+rVV10": -0.76}, {"member": "Br", "note": "The state at 1.4 Å isn't the lowest that was found. A structure with the guest over 2.4 Å from the site lies 1.35 eV lower, in rev-vdW-DF2 on the structures' mesh, and such structures weren't sought for themselves. The state at 4.2 Å has a whole plane of the film shifted sideways by 0.3 Å, so its energy may depend on the slab's size.", "rev-vdW-DF2": -2.88, "RPBE": -2.99, "BEEF-vdW": -3.07, "r²SCAN+rVV10": -3.14}, {"member": "Zr", "note": "The state at 1.4 Å has a whole plane of the film shifted sideways by 0.3 Å, so its energy may depend on the slab's size. The state at 4.2 Å has a whole plane of the film shifted sideways by 0.5 Å, so its energy may depend on the slab's size.", "rev-vdW-DF2": -0.95, "RPBE": -0.92, "BEEF-vdW": -1.04, "r²SCAN+rVV10": -1.18}, {"member": "Nb", "note": "The state at 1.4 Å has a whole plane of the film shifted sideways by 0.3 Å, so its energy may depend on the slab's size. The state at 4.2 Å has a whole plane of the film shifted sideways by 0.5 Å, so its energy may depend on the slab's size.", "rev-vdW-DF2": -0.17, "RPBE": -0.17, "BEEF-vdW": -0.31, "r²SCAN+rVV10": -0.31}, {"member": "Mo", "note": "The state at 0.0 Å is 0.07 eV lower with spin in rev-vdW-DF2, with a moment of 1.2 μB. Every method's energy includes that gain, and the structure wasn't relaxed with it. The state at 1.4 Å has a whole plane of the film shifted sideways by 0.3 Å, so its energy may depend on the slab's size. The state at 4.2 Å has a whole plane of the film shifted sideways by 0.4 Å, so its energy may depend on the slab's size.", "rev-vdW-DF2": -0.01, "RPBE": -0.02, "BEEF-vdW": -0.18, "r²SCAN+rVV10": -0.05}, {"member": "Ru", "rev-vdW-DF2": -0.6, "BEEF-vdW": -0.75, "r²SCAN+rVV10": -0.71}, {"member": "Rh", "rev-vdW-DF2": -0.86, "RPBE": -0.95, "BEEF-vdW": -1.0, "r²SCAN+rVV10": -0.96}, {"member": "Pd", "rev-vdW-DF2": -1.17, "RPBE": -1.32, "BEEF-vdW": -1.38, "r²SCAN+rVV10": -1.27}, {"member": "Ag", "rev-vdW-DF2": -1.7, "RPBE": -1.88, "BEEF-vdW": -1.95, "r²SCAN+rVV10": -1.8}, {"member": "In", "rev-vdW-DF2": -1.58, "RPBE": -1.6, "BEEF-vdW": -1.69, "r²SCAN+rVV10": -1.63}, {"member": "Sn", "rev-vdW-DF2": -1.35, "RPBE": -1.33, "BEEF-vdW": -1.46, "r²SCAN+rVV10": -1.39}, {"member": "Sb", "rev-vdW-DF2": -1.54, "RPBE": -1.54, "BEEF-vdW": -1.64, "r²SCAN+rVV10": -1.68}, {"member": "I", "note": "At 0.0 Å the guest lies 0.8 Å off the site, beside or over the vacancy, rather than in it. The state at 1.4 Å isn't the lowest that was found. A structure with the guest over 2.4 Å from the site lies 1.63 eV lower, in rev-vdW-DF2 on the structures' mesh, and such structures weren't sought for themselves. The state at 4.2 Å has a whole plane of the film shifted sideways by 0.4 Å, so its energy may depend on the slab's size.", "rev-vdW-DF2": -3.22, "RPBE": -3.28, "BEEF-vdW": -3.4, "r²SCAN+rVV10": -3.53}, {"member": "Hf", "note": "The state at 1.4 Å has a whole plane of the film shifted sideways by 0.3 Å, so its energy may depend on the slab's size. The state at 4.2 Å has a whole plane of the film shifted sideways by 0.5 Å, so its energy may depend on the slab's size.", "RPBE": -0.65, "BEEF-vdW": -0.75, "r²SCAN+rVV10": -0.8}, {"member": "W", "note": "The state at 0.0 Å is 0.02 eV lower with spin in rev-vdW-DF2, with a moment of 0.6 μB. Every method's energy includes that gain, and the structure wasn't relaxed with it. The state at 1.4 Å has a whole plane of the film shifted sideways by 0.3 Å, so its energy may depend on the slab's size. The state at 2.6 Å has a whole plane of the film shifted sideways by 0.3 Å, so its energy may depend on the slab's size. The state at 4.2 Å has a whole plane of the film shifted sideways by 0.4 Å, so its energy may depend on the slab's size.", "rev-vdW-DF2": 0.34, "RPBE": 0.36, "BEEF-vdW": 0.2, "r²SCAN+rVV10": 0.35}, {"member": "Ir", "rev-vdW-DF2": -0.72, "RPBE": -0.8, "BEEF-vdW": -0.84}, {"member": "Pt", "rev-vdW-DF2": -0.98, "RPBE": -1.11, "BEEF-vdW": -1.18, "r²SCAN+rVV10": -1.09}]}]}